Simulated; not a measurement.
{"formula": "La5Cu6O4S7", "space_group": "Imma", "property": "Bader charges", "method": {"name": "r²SCAN, with Bader's analysis of the density", "program": "our DFT code", "known_error": "In our tests on over 100 crystals, our DFT code's and VASP's mean charges of an element differed by 0.01 e in the median, and by about 0.3 e at most, in perchlorates, where our DFT code's match a calculation with all the electrons."}, "notes": ["Sites are numbered by element in the order of the structure's list, and are given only where an element's atoms differ by 0.05 e or more.", "A Bader charge is not an oxidation state: in a salt it's usually smaller, and in an alloy it also counts how the atoms share the space.", "Our own script averages the atoms' charges, and gives any maximum of the density on a bond between two like atoms of a non-metal or metalloid to those atoms.", "Electrons between the atoms, as in an electride, count as an atom's unless the density has a maximum there.", "The remaining notes are on the crystal's structure and ground state.", "r²SCAN binds monovalent Cu in oxides too weakly against divalent Cu and the metal, by about 0.1 eV for each Cu atom in our test against measurement. So it makes Cu₂O unstable against CuO and Cu, though the real one is stable."], "values": {"mean_charges_e": {"La": 2.03, "Cu": 0.45, "O": -1.34, "S": -1.07}, "charges_of_unlike_sites_e": {"S1": -0.93, "S2": -1.06, "S3": -1.11, "S4": -1.13, "S5": -1.06}, "mean_basin_volumes_Å3": {"La": 19.3, "Cu": 12.2, "O": 13.1, "S": 23.7}}, "structure": {"cell": {"a": 5.646, "b": 15.613, "c": 17.632}, "sites": [["La", "4e", 0, 0.25, 0.6792], ["La", "8h", 0, 0.0668, 0.8208], ["La", "8h", 0, 0.1099, 0.331], ["Cu", "8f", 0.2461, 0, 0], ["Cu", "16j", 0.2338, 0.1649, 0.9887], ["O", "8g", 0.25, 0.0313, 0.25], ["O", "8g", 0.25, 0.6568, 0.25], ["S", "4c", 0.25, 0.25, 0.25], ["S", "4e", 0, 0.25, 0.4454], ["S", "4e", 0, 0.25, 0.9055], ["S", "8h", 0, 0.0735, 0.5869], ["S", "8h", 0, 0.0898, 0.076]], "relaxed_in": "r²SCAN", "starting_structure": "a calculated one from the Materials Project"}, "ground_state": {"method": "r²SCAN", "program": "our DFT code", "energy_above_hull_meV_per_atom": 10, "magnetic_order": "none"}, "notes_on_the_results": {"notes": ["The remaining notes are on the crystal's structure and ground state.", "The crystal's relaxation began in space group Ima2 with 44 atoms in the primitive cell, and ended within 0.03 Å of the higher symmetry of space group Imma.", "The ground state's Fermi level lies about 1.9 eV below a gap of about 0.4 eV, with 2 holes between them for every 44 atoms."]}, "run_times": {"this_property": ["Our DFT code, r²SCAN single point with Bader charges (44 atoms, 135 k-points): 86 s on 16 vCPUs (AMD EPYC)."]}}